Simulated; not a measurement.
{"formula": "CsRbSb2Se4", "space_group": "C2", "property": "orbital make-up of the electronic states", "method": {"name": "r²SCAN+rVV10, with Löwdin's projections of the states", "program": "our DFT code", "known_error": "In our tests on 61 crystals, our DFT code and VASP agreed within 0.05 eV on a centre and 1 point on a share nine times in ten, but another choice of orbitals often changes a share by 10 to 60% of itself, and typically moves a centre by 0.1 eV, or by 0.3 for an early metal's d and 0.7 for a metal's p."}, "notes": ["Our DFT code projects the states on free atoms' orbitals, made orthogonal by Löwdin's method, and our own script averages over energy, so counts and shares are approximate.", "A shell's centre is the mean energy of the middle 80% of its filled states, over all its element's atoms, and its marks are the means around their 10% and 90% points. Its count includes its share of the bonds, so a formally empty shell has one too.", "Energies are from the valence-band top, and states are counted down to −17 eV. A shell may have gaps between its marks, so its centre is a mean and needn't be a level. Weight in a distant band can pull a mark far out, and the centre too.", "The shares of the highest filled and the lowest empty state are means over any states that are degenerate with them. Those within 0.3 eV can differ, since a flatter band nearby can outweigh that state.", "The rest of the states lies in shells that aren't named, such as most elements' outer s, or in no orbital, as between the atoms. Most metals' empty p shells aren't projected on, so their neighbours' counts and shares take in part of that weight.", "The empty d shell of Cs isn't projected on, so the other atoms' shares take in part of that weight.", "These states are calculated without spin–orbit coupling, which would split Cs 5p, Rb 4p, Sb 5p and Se 4p.", "The remaining notes are on the crystal's structure and ground state.", "The gap in r²SCAN+rVV10 is typically 20 to 30% too narrow, by our tests."], "values": {"filled_shells": {"Cs 5p": {"electrons_per_atom": 6.0, "centre_eV": -7.82, "lower_mark_eV": -8.0, "upper_mark_eV": -7.4}, "Rb 4p": {"electrons_per_atom": 6.0, "centre_eV": -10.66, "lower_mark_eV": -10.7, "upper_mark_eV": -10.6}, "Sb 5s": {"electrons_per_atom": 1.8, "centre_eV": -8.31, "lower_mark_eV": -13.1, "upper_mark_eV": -2.3}, "Sb 5p": {"electrons_per_atom": 2.6, "centre_eV": null, "lower_mark_eV": null, "upper_mark_eV": -1.2}, "Se 4p": {"electrons_per_atom": 4.7, "centre_eV": -1.72, "lower_mark_eV": -4.6, "upper_mark_eV": -0.3}}, "shares_within_0.3_eV_of_the_valence_band_top_percent": {"Se 4p": 79, "Sb 5s": 9, "Sb 5p": 8, "the rest": 3}, "shares_within_0.3_eV_of_the_conduction_band_bottom_percent": {"Sb 5p": 47, "Se 4p": 32, "Sb 5s": 6, "the rest": 15}, "shares_of_the_highest_filled_state_percent": {"Se 4p": 72, "Sb 5s": 16, "Sb 5p": 9, "the rest": 3}, "shares_of_the_lowest_empty_state_percent": {"Sb 5p": 48, "Se 4p": 32, "Sb 5s": 6, "the rest": 14}}, "structure": {"cell": {"a": 9.409, "b": 10.281, "c": 7.181, "beta": 119.63}, "sites": [["Cs", "2a", 0, 0, 0], ["Rb", "2b", 0, 0.3079, 0.5], ["Sb", "2a", 0, 0.5711, 0], ["Sb", "2b", 0, 0.7372, 0.5], ["Se", "4c", 0.2002, 0.5855, 0.4597], ["Se", "4c", 0.2017, 0.7224, 0.9622]], "relaxed_in": "r²SCAN+rVV10", "starting_structure": "a calculated one from the Open Quantum Materials Database"}, "ground_state": {"method": "r²SCAN+rVV10", "program": "our DFT code", "energy_above_hull_meV_per_atom": 35, "magnetic_order": "none"}, "notes_on_the_results": {"notes": ["Part of Sb 5p lies far down, among the s bands, which pull its lower mark down to −9.8 eV, and can pull its centre too, which comes out at −3.30 eV, so neither is given as a value.", "The highest energy at which Cs 5p holds most of the states is −7.54 eV, with no empty range between that and the next filled states. The highest energy at which Rb 4p holds most of the states is −10.54 eV, and the next band begins 1.45 eV above that."]}, "run_times": {"this_property": ["Our DFT code, r²SCAN+rVV10 single point with density of states (8 atoms, 4×4×4 k-mesh, 9×9×9 k-mesh for the density of states): 59 s on 16 vCPUs (Intel Xeon)."]}}